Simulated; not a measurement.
{"series": "Core levels after adsorption of SiMe3(NC4H8) on amorphous SiO₂", "what_changes": "how the surface is ended", "about": "These values are gathered from the members' own records, and the series may have further members that aren't given here. A pair of members is compared in the methods that have both. The methods disagree on it if two put it in opposite orders, each by more than any stated margin, and it's otherwise too close to tell if one is within that margin. Signs are counted likewise. A percentage is null where the mean size is within the margin. Agreement between methods doesn't show that they're right.", "quantities": [{"quantity": "Si 2p3/2 binding energy from the clean face's vacuum level, in eV", "methods_and_checks": ["Plane-wave PAW DFT in VASP 6.6.1, as the difference of total energies with and without a core hole, corrected on a surface for the hole's periodic images. Each functional takes the same structure, which r²SCAN+rVV10 in our DFT code relaxed, mostly from a learned potential's proposal. Each element's binding energies are tied to one measured line, so the functionals' agreement on their size shows little, and it's their changes between members that test them. The runs have a frozen core, and on our test molecules r²SCAN's 2p shifts of Al, Si, P and S were on average 6 to 7% larger than all-electron PySCF's, by up to 0.6 eV, and some metals' were off by as large a share or more. A small shift whose initial- and final-state parts nearly cancel can be off by a larger one. A member with unlike atoms of an element gives the sort that its note names. Unless the quantity names an element, that atom can be of another element from one member to the next, as the one that binds comes first. Outside metals each face has its own zero, its vacuum level, so a change of binding energy between faces includes that of their potentials, and spectra wouldn't show it as it stands. Members can differ in their site and coverage, and their own records have the known errors."], "members": [{"member": "amorphous SiO₂ with 4.1 OH per nm²", "note": "2p3/2 of Si in SiMe3(NC4H8) (which has no bond to the surface), bonded to N and 3 C; its sort is unchecked against measurements", "r²SCAN": 106.37, "HSE06": 106.4, "PBEsol": 106.34}, {"member": "dried amorphous SiO₂, with strained, exposed Si and 1.4 free OH per nm²", "note": "2p3/2 of Si in SiMe3(NC4H8), bonded to 3 C and N; its sort is unchecked against measurements", "r²SCAN": 107.23, "HSE06": 107.28, "PBEsol": 107.17}], "agreement": {"margin": 0.1, "all methods": {"on_each_member's_sign": {"agree": 2, "disagree": 0}, "on_each_pair's_order": {"agree": 1, "disagree": 0}}, "HSE06 against r²SCAN": {"on_each_member's_sign": {"agree": 2, "disagree": 0}, "on_each_pair's_order": {"agree": 1, "disagree": 0}, "mean_difference": 0.04, "mean_absolute_difference_as_percent_of_the_mean_size": 0.0, "mean_absolute_difference_in_changes_between_members_as_percent_of_their_mean_size": 2.3}, "PBEsol against r²SCAN": {"on_each_member's_sign": {"agree": 2, "disagree": 0}, "on_each_pair's_order": {"agree": 1, "disagree": 0}, "mean_difference": -0.045, "mean_absolute_difference_as_percent_of_the_mean_size": 0.0, "mean_absolute_difference_in_changes_between_members_as_percent_of_their_mean_size": 3.5}}}, {"quantity": "shift from free SiMe3(NC4H8)'s Si bonded to N and 3 C, in eV", "methods_and_checks": ["Plane-wave PAW DFT in VASP 6.6.1, as the difference of total energies with and without a core hole, corrected on a surface for the hole's periodic images. Each functional takes the same structure, which r²SCAN+rVV10 in our DFT code relaxed, mostly from a learned potential's proposal. Each element's binding energies are tied to one measured line, so the functionals' agreement on their size shows little, and it's their changes between members that test them. The runs have a frozen core, and on our test molecules r²SCAN's 2p shifts of Al, Si, P and S were on average 6 to 7% larger than all-electron PySCF's, by up to 0.6 eV, and some metals' were off by as large a share or more. A small shift whose initial- and final-state parts nearly cancel can be off by a larger one. A member with unlike atoms of an element gives the sort that its note names. Unless the quantity names an element, that atom can be of another element from one member to the next, as the one that binds comes first. Outside metals each face has its own zero, its vacuum level, so a change of binding energy between faces includes that of their potentials, and spectra wouldn't show it as it stands. Members can differ in their site and coverage, and their own records have the known errors."], "members": [{"member": "amorphous SiO₂ with 4.1 OH per nm²", "note": "2p3/2 of Si in SiMe3(NC4H8) (which has no bond to the surface), bonded to N and 3 C; counted from free SiMe3(NC4H8)'s Si bonded to N and 3 C; its sort is unchecked against measurements", "r²SCAN": 0.67, "HSE06": 0.68, "PBEsol": 0.64}, {"member": "dried amorphous SiO₂, with strained, exposed Si and 1.4 free OH per nm²", "note": "2p3/2 of Si in SiMe3(NC4H8), bonded to 3 C and N; counted from free SiMe3(NC4H8)'s Si bonded to N and 3 C; its sort is unchecked against measurements", "r²SCAN": 1.53, "HSE06": 1.55, "PBEsol": 1.47}], "agreement": {"margin": 0.1, "all methods": {"on_each_member's_sign": {"agree": 2, "disagree": 0}, "on_each_pair's_order": {"agree": 1, "disagree": 0}}, "HSE06 against r²SCAN": {"on_each_member's_sign": {"agree": 2, "disagree": 0}, "on_each_pair's_order": {"agree": 1, "disagree": 0}, "mean_difference": 0.015, "mean_absolute_difference_as_percent_of_the_mean_size": 1.4, "mean_absolute_difference_in_changes_between_members_as_percent_of_their_mean_size": 1.2}, "PBEsol against r²SCAN": {"on_each_member's_sign": {"agree": 2, "disagree": 0}, "on_each_pair's_order": {"agree": 1, "disagree": 0}, "mean_difference": -0.045, "mean_absolute_difference_as_percent_of_the_mean_size": 4.1, "mean_absolute_difference_in_changes_between_members_as_percent_of_their_mean_size": 3.5}}}, {"quantity": "N 1s binding energy from the clean face's vacuum level, in eV", "methods_and_checks": ["Plane-wave PAW DFT in VASP 6.6.1, as the difference of total energies with and without a core hole, corrected on a surface for the hole's periodic images. Each functional takes the same structure, which r²SCAN+rVV10 in our DFT code relaxed, mostly from a learned potential's proposal. Each element's binding energies are tied to one measured line, so the functionals' agreement on their size shows little, and it's their changes between members that test them. The runs have a frozen core, and on our test molecules r²SCAN's 2p shifts of Al, Si, P and S were on average 6 to 7% larger than all-electron PySCF's, by up to 0.6 eV, and some metals' were off by as large a share or more. A small shift whose initial- and final-state parts nearly cancel can be off by a larger one. A member with unlike atoms of an element gives the sort that its note names. Unless the quantity names an element, that atom can be of another element from one member to the next, as the one that binds comes first. Outside metals each face has its own zero, its vacuum level, so a change of binding energy between faces includes that of their potentials, and spectra wouldn't show it as it stands. Members can differ in their site and coverage, and their own records have the known errors."], "members": [{"member": "amorphous SiO₂ with 4.1 OH per nm²", "note": "1s of N in SiMe3(NC4H8) (which has no bond to the surface), bonded to 2 C and Si; its sort is unchecked against measurements", "r²SCAN": 404.23, "HSE06": 404.3, "PBEsol": 404.37}, {"member": "dried amorphous SiO₂, with strained, exposed Si and 1.4 free OH per nm²", "note": "1s of N in SiMe3(NC4H8), bonded to 2 C and Si, and to Si of the surface; its sort is unchecked against measurements", "r²SCAN": 405.9, "HSE06": 406.01, "PBEsol": 406.0}], "agreement": {"margin": 0.1, "all methods": {"on_each_member's_sign": {"agree": 2, "disagree": 0}, "on_each_pair's_order": {"agree": 1, "disagree": 0}}, "HSE06 against r²SCAN": {"on_each_member's_sign": {"agree": 2, "disagree": 0}, "on_each_pair's_order": {"agree": 1, "disagree": 0}, "mean_difference": 0.09, "mean_absolute_difference_as_percent_of_the_mean_size": 0.0, "mean_absolute_difference_in_changes_between_members_as_percent_of_their_mean_size": 2.4}, "PBEsol against r²SCAN": {"on_each_member's_sign": {"agree": 2, "disagree": 0}, "on_each_pair's_order": {"agree": 1, "disagree": 0}, "mean_difference": 0.12, "mean_absolute_difference_as_percent_of_the_mean_size": 0.0, "mean_absolute_difference_in_changes_between_members_as_percent_of_their_mean_size": 2.4}}}, {"quantity": "shift from free SiMe3(NC4H8)'s N bonded to 2 C and Si, in eV", "methods_and_checks": ["Plane-wave PAW DFT in VASP 6.6.1, as the difference of total energies with and without a core hole, corrected on a surface for the hole's periodic images. Each functional takes the same structure, which r²SCAN+rVV10 in our DFT code relaxed, mostly from a learned potential's proposal. Each element's binding energies are tied to one measured line, so the functionals' agreement on their size shows little, and it's their changes between members that test them. The runs have a frozen core, and on our test molecules r²SCAN's 2p shifts of Al, Si, P and S were on average 6 to 7% larger than all-electron PySCF's, by up to 0.6 eV, and some metals' were off by as large a share or more. A small shift whose initial- and final-state parts nearly cancel can be off by a larger one. A member with unlike atoms of an element gives the sort that its note names. Unless the quantity names an element, that atom can be of another element from one member to the next, as the one that binds comes first. Outside metals each face has its own zero, its vacuum level, so a change of binding energy between faces includes that of their potentials, and spectra wouldn't show it as it stands. Members can differ in their site and coverage, and their own records have the known errors."], "members": [{"member": "amorphous SiO₂ with 4.1 OH per nm²", "note": "1s of N in SiMe3(NC4H8) (which has no bond to the surface), bonded to 2 C and Si; counted from free SiMe3(NC4H8)'s N bonded to 2 C and Si; its sort is unchecked against measurements", "r²SCAN": 0.9, "HSE06": 0.94, "PBEsol": 0.86}, {"member": "dried amorphous SiO₂, with strained, exposed Si and 1.4 free OH per nm²", "note": "1s of N in SiMe3(NC4H8), bonded to 2 C and Si, and to Si of the surface; counted from free SiMe3(NC4H8)'s N bonded to 2 C and Si; its sort is unchecked against measurements", "r²SCAN": 2.56, "HSE06": 2.65, "PBEsol": 2.49}], "agreement": {"margin": 0.1, "all methods": {"on_each_member's_sign": {"agree": 2, "disagree": 0}, "on_each_pair's_order": {"agree": 1, "disagree": 0}}, "HSE06 against r²SCAN": {"on_each_member's_sign": {"agree": 2, "disagree": 0}, "on_each_pair's_order": {"agree": 1, "disagree": 0}, "mean_difference": 0.065, "mean_absolute_difference_as_percent_of_the_mean_size": 3.8, "mean_absolute_difference_in_changes_between_members_as_percent_of_their_mean_size": 3.0}, "PBEsol against r²SCAN": {"on_each_member's_sign": {"agree": 2, "disagree": 0}, "on_each_pair's_order": {"agree": 1, "disagree": 0}, "mean_difference": -0.055, "mean_absolute_difference_as_percent_of_the_mean_size": 3.2, "mean_absolute_difference_in_changes_between_members_as_percent_of_their_mean_size": 1.8}}}, {"quantity": "C 1s binding energy from the clean face's vacuum level, in eV", "methods_and_checks": ["Plane-wave PAW DFT in VASP 6.6.1, as the difference of total energies with and without a core hole, corrected on a surface for the hole's periodic images. Each functional takes the same structure, which r²SCAN+rVV10 in our DFT code relaxed, mostly from a learned potential's proposal. Each element's binding energies are tied to one measured line, so the functionals' agreement on their size shows little, and it's their changes between members that test them. The runs have a frozen core, and on our test molecules r²SCAN's 2p shifts of Al, Si, P and S were on average 6 to 7% larger than all-electron PySCF's, by up to 0.6 eV, and some metals' were off by as large a share or more. A small shift whose initial- and final-state parts nearly cancel can be off by a larger one. A member with unlike atoms of an element gives the sort that its note names. Unless the quantity names an element, that atom can be of another element from one member to the next, as the one that binds comes first. Outside metals each face has its own zero, its vacuum level, so a change of binding energy between faces includes that of their potentials, and spectra wouldn't show it as it stands. Members can differ in their site and coverage, and their own records have the known errors."], "members": [{"member": "amorphous SiO₂ with 4.1 OH per nm²", "note": "1s of C in SiMe3(NC4H8) (which has no bond to the surface), bonded to 2 H, N and C; its sort is unchecked against measurements", "r²SCAN": 291.07, "HSE06": 291.12, "PBEsol": 291.05}, {"member": "dried amorphous SiO₂, with strained, exposed Si and 1.4 free OH per nm²", "note": "1s of C in SiMe3(NC4H8), bonded to 3 H and Si; its sort is unchecked against measurements", "r²SCAN": 290.4, "HSE06": 290.44, "PBEsol": 290.4}]}, {"quantity": "shift from free SiMe3(NC4H8)'s C bonded to 2 H, N and C, in eV", "methods_and_checks": ["Plane-wave PAW DFT in VASP 6.6.1, as the difference of total energies with and without a core hole, corrected on a surface for the hole's periodic images. Each functional takes the same structure, which r²SCAN+rVV10 in our DFT code relaxed, mostly from a learned potential's proposal. Each element's binding energies are tied to one measured line, so the functionals' agreement on their size shows little, and it's their changes between members that test them. The runs have a frozen core, and on our test molecules r²SCAN's 2p shifts of Al, Si, P and S were on average 6 to 7% larger than all-electron PySCF's, by up to 0.6 eV, and some metals' were off by as large a share or more. A small shift whose initial- and final-state parts nearly cancel can be off by a larger one. A member with unlike atoms of an element gives the sort that its note names. Unless the quantity names an element, that atom can be of another element from one member to the next, as the one that binds comes first. Outside metals each face has its own zero, its vacuum level, so a change of binding energy between faces includes that of their potentials, and spectra wouldn't show it as it stands. Members can differ in their site and coverage, and their own records have the known errors."], "members": [{"member": "amorphous SiO₂ with 4.1 OH per nm²", "note": "1s of C in SiMe3(NC4H8) (which has no bond to the surface), bonded to 2 H, N and C; counted from free SiMe3(NC4H8)'s C bonded to 2 H, N and C; its sort is unchecked against measurements", "r²SCAN": 0.06, "HSE06": 0.07, "PBEsol": 0.0}, {"member": "dried amorphous SiO₂, with strained, exposed Si and 1.4 free OH per nm²", "note": "1s of C in SiMe3(NC4H8), bonded to 2 H, C and N; counted from free SiMe3(NC4H8)'s C bonded to 2 H, N and C; its sort is unchecked against measurements", "r²SCAN": 0.8, "HSE06": 0.84, "PBEsol": 0.73}], "agreement": {"margin": 0.1, "all methods": {"on_each_member's_sign": {"agree": 1, "disagree": 0, "too_close_to_tell": 1}, "on_each_pair's_order": {"agree": 1, "disagree": 0}}, "HSE06 against r²SCAN": {"on_each_member's_sign": {"agree": 1, "disagree": 0, "too_close_to_tell": 1}, "on_each_pair's_order": {"agree": 1, "disagree": 0}, "mean_difference": 0.025, "mean_absolute_difference_as_percent_of_the_mean_size": 5.8, "mean_absolute_difference_in_changes_between_members_as_percent_of_their_mean_size": 4.1}, "PBEsol against r²SCAN": {"on_each_member's_sign": {"agree": 1, "disagree": 0, "too_close_to_tell": 1}, "on_each_pair's_order": {"agree": 1, "disagree": 0}, "mean_difference": -0.065, "mean_absolute_difference_as_percent_of_the_mean_size": 15.1, "mean_absolute_difference_in_changes_between_members_as_percent_of_their_mean_size": 1.4}}}, {"quantity": "shift from free SiMe3(NC4H8)'s C bonded to 3 H and Si, in eV", "methods_and_checks": ["Plane-wave PAW DFT in VASP 6.6.1, as the difference of total energies with and without a core hole, corrected on a surface for the hole's periodic images. Each functional takes the same structure, which r²SCAN+rVV10 in our DFT code relaxed, mostly from a learned potential's proposal. Each element's binding energies are tied to one measured line, so the functionals' agreement on their size shows little, and it's their changes between members that test them. The runs have a frozen core, and on our test molecules r²SCAN's 2p shifts of Al, Si, P and S were on average 6 to 7% larger than all-electron PySCF's, by up to 0.6 eV, and some metals' were off by as large a share or more. A small shift whose initial- and final-state parts nearly cancel can be off by a larger one. A member with unlike atoms of an element gives the sort that its note names. Unless the quantity names an element, that atom can be of another element from one member to the next, as the one that binds comes first. Outside metals each face has its own zero, its vacuum level, so a change of binding energy between faces includes that of their potentials, and spectra wouldn't show it as it stands. Members can differ in their site and coverage, and their own records have the known errors."], "members": [{"member": "amorphous SiO₂ with 4.1 OH per nm²", "note": "1s of C in SiMe3(NC4H8) (which has no bond to the surface), bonded to 3 H and Si; counted from free SiMe3(NC4H8)'s C bonded to 3 H and Si; its sort is unchecked against measurements", "r²SCAN": 0.48, "HSE06": 0.48, "PBEsol": 0.43}, {"member": "dried amorphous SiO₂, with strained, exposed Si and 1.4 free OH per nm²", "note": "1s of C in SiMe3(NC4H8), bonded to 3 H and Si; counted from free SiMe3(NC4H8)'s C bonded to 3 H and Si; its sort is unchecked against measurements", "r²SCAN": 0.83, "HSE06": 0.85, "PBEsol": 0.77}], "agreement": {"margin": 0.1, "all methods": {"on_each_member's_sign": {"agree": 2, "disagree": 0}, "on_each_pair's_order": {"agree": 1, "disagree": 0}}, "HSE06 against r²SCAN": {"on_each_member's_sign": {"agree": 2, "disagree": 0}, "on_each_pair's_order": {"agree": 1, "disagree": 0}, "mean_difference": 0.01, "mean_absolute_difference_as_percent_of_the_mean_size": 1.5, "mean_absolute_difference_in_changes_between_members_as_percent_of_their_mean_size": 5.7}, "PBEsol against r²SCAN": {"on_each_member's_sign": {"agree": 2, "disagree": 0}, "on_each_pair's_order": {"agree": 1, "disagree": 0}, "mean_difference": -0.055, "mean_absolute_difference_as_percent_of_the_mean_size": 8.4, "mean_absolute_difference_in_changes_between_members_as_percent_of_their_mean_size": 2.9}}}, {"quantity": "shift from free SiMe3(NC4H8)'s C bonded to 2 H and 2 C, in eV", "methods_and_checks": ["Plane-wave PAW DFT in VASP 6.6.1, as the difference of total energies with and without a core hole, corrected on a surface for the hole's periodic images. Each functional takes the same structure, which r²SCAN+rVV10 in our DFT code relaxed, mostly from a learned potential's proposal. Each element's binding energies are tied to one measured line, so the functionals' agreement on their size shows little, and it's their changes between members that test them. The runs have a frozen core, and on our test molecules r²SCAN's 2p shifts of Al, Si, P and S were on average 6 to 7% larger than all-electron PySCF's, by up to 0.6 eV, and some metals' were off by as large a share or more. A small shift whose initial- and final-state parts nearly cancel can be off by a larger one. A member with unlike atoms of an element gives the sort that its note names. Unless the quantity names an element, that atom can be of another element from one member to the next, as the one that binds comes first. Outside metals each face has its own zero, its vacuum level, so a change of binding energy between faces includes that of their potentials, and spectra wouldn't show it as it stands. Members can differ in their site and coverage, and their own records have the known errors."], "members": [{"member": "amorphous SiO₂ with 4.1 OH per nm²", "note": "1s of C in SiMe3(NC4H8) (which has no bond to the surface), bonded to 2 H and 2 C; counted from free SiMe3(NC4H8)'s C bonded to 2 H and 2 C; its sort is unchecked against measurements", "r²SCAN": -0.26, "HSE06": -0.25, "PBEsol": -0.31}, {"member": "dried amorphous SiO₂, with strained, exposed Si and 1.4 free OH per nm²", "note": "1s of C in SiMe3(NC4H8), bonded to 2 H and 2 C; counted from free SiMe3(NC4H8)'s C bonded to 2 H and 2 C; its sort is unchecked against measurements", "r²SCAN": 0.33, "HSE06": 0.35, "PBEsol": 0.27}], "agreement": {"margin": 0.1, "all methods": {"on_each_member's_sign": {"agree": 2, "disagree": 0}, "on_each_pair's_order": {"agree": 1, "disagree": 0}}, "HSE06 against r²SCAN": {"on_each_member's_sign": {"agree": 2, "disagree": 0}, "on_each_pair's_order": {"agree": 1, "disagree": 0}, "mean_difference": 0.015, "mean_absolute_difference_as_percent_of_the_mean_size": 5.1, "mean_absolute_difference_in_changes_between_members_as_percent_of_their_mean_size": 1.7}, "PBEsol against r²SCAN": {"on_each_member's_sign": {"agree": 2, "disagree": 0}, "on_each_pair's_order": {"agree": 1, "disagree": 0}, "mean_difference": -0.055, "mean_absolute_difference_as_percent_of_the_mean_size": 18.6, "mean_absolute_difference_in_changes_between_members_as_percent_of_their_mean_size": 1.7}}}]}